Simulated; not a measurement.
{"material": "amorphous InGaZnO₄", "defect": "Te in place of In", "method": "These results are calculated by density functional theory, in the hybrid HSE06 unless a key names another functional. The film is modelled by 6 periodic cells, with no surface, which were chosen from 8 for a low energy and a wide gap. First the learned potential PET-MAD-S 1.6 quenched them from the melt at about 60 K/ps, with springs to keep hot anions from pairing. r²SCAN then aged each by keeping whichever of over 100 local disturbances lowered it, and r²SCAN+rVV10 relaxed it to zero stress. Plain r²SCAN then relaxed its atoms once more. Each site is a random In atom of a cell. The film only relaxes about the defect, and isn't melted or annealed with it, so an impurity that was there during growth may be bonded otherwise. Our plane-wave PAW DFT code relaxed each charge at fixed volume and spin, first in r²SCAN (500 eV) from distorted starts and from the neighbouring charges' structures, and then in HSE06 (450 eV) from the best of those, at the k-point (¼, ¼, ¼), with Γ too for the band edges. Spin–orbit coupling and zero-point motion are left out. Charged cells have Kumagai and Oba's correction, and vertical levels that of Gake et al., both in our own code, with the film's dielectric constants from perturbation theory in r²SCAN, at Γ in one to three of its cells.", "known_error": "In our tests, mostly on vacancies, H and main-group guests in oxides and nitrides, a site's thermodynamic level in HSE06 moved by 0.05 eV in VASP at the same structures (root mean square), by 0.2 in a cell four times as large, and by 0.2 with 60% more starts, which moved a mean of six sites by 0.1. Most hardly moved, and a few by 1 eV or more. Those starts moved HSE06's vertical levels by 0.4 eV, and formation energies in both HSE06 and r²SCAN by 0.2, apart from two sites in Si₃N₄. Where we compared them, HSE06's gaps of such cells lay from about 1.5 eV under measured ones (SiO₂ and AlN) to about 1 over (Nb₂O₅), so whether a level near an edge is in a real film's gap isn't settled.", "check_against_measurements": "In HSE06, eleven vertical levels in amorphous oxides were 0.9 eV from measured absorption, photoemission and detrapping energies (root mean square), which misses our bar of 0.6, though an absorption also has the attraction that these leave out. The error in a change was 1.2 eV, against 2.1 for predicting none. HSE06's thermodynamic levels in two silicate glasses failed against redox potentials in melts: under 80% of pairs were in order, and changes were worse than predicting none. A melt compensates each charge and these cells don't, and the errors follow the defect's charge, by about 1 eV for each unit.", "definitions": "A level is the Fermi level at which two relaxed charges are equal in energy, whatever barrier lies between them. A vertical level keeps the atoms of its first charge, and has no attraction between electron and hole. Each method's edges are its own highest filled and lowest empty levels of the same cell with nothing added. They can be tail states, and they and the film's own traps can lie on the miscoordinated atoms that a fast quench leaves. U is the level at which a charge gains an electron less that at which it loses one. It is given only at sites where every carrier is on or beside the defect, and the spin on the Te changes in both steps with no bond between anions made or broken, so its mean needn't be the difference of the mean levels. A carrier counts as spread if under about half of it lies in a sphere of 15 atoms' volume. So small a cell can't hold a shallow, hydrogen-like state. A state with no unpaired electron is spin-restricted. Each method has its own state of each charge, which is the lowest that it found, except that one with a spread carrier has to be 0.7 eV lower to count, and one with a carrier trapped elsewhere 0.5 eV. Charges that weren't tried can be lower, as the film itself can trap further carriers. A bond is any contact within 0.45 Å of the covalent radii's sum that no third atom bridges at over 80°. Formation energies have the Fermi level at the method's own valence edge, and exchange atoms with trigonal Te and tetragonal In. They leave out what the glass itself gained, where undoing the defect shows a gain. If the Te held all the change, its formal valence would be the charge plus 3. An atom's spin or share is that in its Voronoi cell.", "charges_tried": ["+3", "+2", "+1", "0"], "site": "1 of 6", "place_angstrom": [10.15, 1.23, 0.97], "bonds_of_the_In_that_was_there_in_r2scan": "O at 2.05, O at 2.17, O at 2.19, O at 2.21, O at 2.22, O at 2.53 Å", "the_host_cells_atoms_by_number_of_bonds_in_r2scan": {"Ga": {"4": 6, "5": 8, "6": 1}, "In": {"5": 6, "6": 9}, "O": {"2": 1, "3": 20, "4": 38, "5": 1}, "Zn": {"4": 11, "5": 3, "6": 1}}, "structure_before_relaxing_made_from_the_r2scan_host": {"lattice_angstrom": [[10.942, -0.154, -0.306], [-0.154, 10.827, 0.158], [-0.302, 0.157, 10.75]], "positions_angstrom": {"Ga1": [3.92, 10.62, 8.98], "Ga2": [4.67, 2.75, 1.48], "Ga3": [8.18, 0.43, 5.32], "Ga4": [5.01, 9.77, 6.33], "Ga5": [0.41, 10.18, 9.8], "Ga6": [4.98, 7.7, 8.51], "Ga7": [7.88, 6.59, 10.1], "Ga8": [2.89, 10.76, 1.01], "Ga9": [5.82, 5.01, 3.67], "Ga10": [0.45, 5.38, 10.34], "Ga11": [8.26, 3.6, 6.56], "Ga12": [8.92, 6.56, 2.73], "Ga13": [6.26, 7.88, 3.9], "Ga14": [7.44, 6.81, 6.64], "Ga15": [8.37, 9.06, 1.46], "In16": [-0.2, 1.94, 5.29], "In17": [5.55, 2.37, 5.08], "In18": [5.66, 10.84, 2.97], "In19": [5.35, 5.43, 0.11], "In20": [1.69, 7.91, 7.05], "In21": [1.86, 0.28, 6.72], "In22": [2.35, 1.67, 3.27], "In23": [3.07, 6.03, 2.58], "In24": [0.12, 4.09, 2.6], "In25": [2.75, 7.51, -0.29], "In26": [2.45, 4.02, 5.53], "In27": [0.57, 8.9, 2.4], "In28": [7.82, 9.44, 8.82], "In29": [8.68, 3.73, 10.2], "O30": [9.84, 9.07, 9.24], "O31": [10.08, 5.34, 3.38], "O32": [4.79, 6.64, 4.02], "O33": [7.09, 9.92, 10.76], "O34": [3.82, 6.34, 9.24], "O35": [3.52, 3.52, 7.54], "O36": [9.29, 3.31, 8.1], "O37": [1.39, 9.42, 11.23], "O38": [9.79, 8.13, 3.26], "O39": [4.58, 4.26, 5.17], "O40": [9.6, 5.67, 9.81], "O41": [1.33, 4.12, 9.21], "O42": [6.87, 3.57, 4.03], "O43": [8.33, 0.29, 7.45], "O44": [0.33, 1.56, 7.42], "O45": [2.93, 1.9, 1.26], "O46": [1.66, 6.07, 0.93], "O47": [4.3, 7.04, 1.15], "O48": [4.81, 9.42, 4.46], "O49": [6.53, 3.07, 7.01], "O50": [3.78, 11.0, 7.17], "O51": [2.11, 4.25, 3.4], "O52": [8.77, 2.26, 5.42], "O53": [2.21, -0.34, 2.62], "O54": [9.93, 10.03, 1.48], "O55": [2.04, 1.89, 5.3], "O56": [8.43, 5.36, 6.09], "O57": [6.29, 0.52, 5.81], "O58": [7.02, 4.96, 10.36], "O59": [2.82, 0.84, 9.75], "O60": [5.72, 6.28, 7.21], "O61": [6.14, 7.41, 10.08], "O62": [4.22, 3.69, 10.53], "O63": [6.76, 8.94, 2.45], "O64": [2.45, 5.96, 6.43], "O65": [1.06, 6.87, 9.0], "O66": [7.18, 8.17, 5.47], "O67": [4.83, 4.52, 2.15], "O68": [5.95, 9.24, 7.88], "O69": [6.26, 1.79, 1.43], "O70": [7.18, 6.3, 3.23], "O71": [4.48, 1.68, 3.42], "O72": [1.47, 9.47, 5.53], "O73": [0.13, 1.08, 10.25], "O74": [8.47, 7.42, 11.72], "O75": [7.66, 0.65, 3.5], "O76": [-0.36, 7.47, 6.56], "O77": [9.75, 10.63, 5.23], "O78": [3.97, 8.96, 9.68], "O79": [1.44, 9.65, 8.36], "O80": [11.18, 1.84, 2.84], "O81": [5.44, 1.08, 9.13], "O82": [4.58, 10.18, 1.33], "O83": [0.31, 4.06, 5.92], "O84": [2.0, 7.68, 3.3], "O85": [8.15, 7.33, 8.29], "O86": [9.11, 3.06, 1.6], "O87": [3.84, 8.24, 6.88], "O88": [8.72, 1.49, -0.64], "O89": [0.32, 3.55, 0.58], "Zn90": [0.23, 3.51, 7.78], "Zn91": [1.79, 2.4, -0.31], "Zn92": [9.68, 1.3, 8.42], "Zn93": [5.19, 4.44, 7.19], "Zn94": [7.72, 2.47, 2.73], "Zn95": [6.65, 0.99, 10.67], "Zn96": [2.66, 5.19, 8.29], "Zn97": [6.65, 1.21, 7.69], "Zn98": [10.31, 8.85, 5.02], "Zn99": [5.57, 8.6, 0.63], "Zn100": [10.29, 5.62, 5.32], "Zn101": [4.0, 2.49, 9.1], "Zn102": [2.89, 9.17, 4.14], "Zn103": [4.2, 6.64, 5.83], "Zn104": [10.15, 7.34, 8.29], "Te105": [10.15, 1.23, 0.97]}}, "gap_in_hse06_ev": 2.77, "gap_in_r2scan_ev": 1.57, "levels": [{"charges": "+3/+2", "above_valence_edge_in_hse06_ev": 2.13, "below_conduction_edge_in_hse06_ev": 0.64, "above_valence_edge_in_r2scan_ev": 1.06}, {"charges": "+2/+1", "above_valence_edge_in_hse06_ev": 0.92, "below_conduction_edge_in_hse06_ev": 1.85, "above_valence_edge_in_r2scan_ev": 0.13}, {"charges": "+1/0", "above_valence_edge_in_hse06_ev": 3.0, "below_conduction_edge_in_hse06_ev": -0.23, "above_valence_edge_in_r2scan_ev": 1.97, "notes_on_hse06": ["Here it lies above the conduction edge, so charge 0 is at best metastable."]}, {"charges": "+3/+1", "above_valence_edge_in_hse06_ev": 1.53, "below_conduction_edge_in_hse06_ev": 1.24, "above_valence_edge_in_r2scan_ev": 0.6}], "vertical_levels": [{"from_charge": "+2", "to_charge": "+3", "above_valence_edge_in_hse06_ev": 0.07, "below_conduction_edge_in_hse06_ev": 2.7}, {"from_charge": "+2", "to_charge": "+1", "above_valence_edge_in_hse06_ev": 2.16, "below_conduction_edge_in_hse06_ev": 0.61}, {"from_charge": "+1", "to_charge": "+2", "above_valence_edge_in_hse06_ev": -0.36, "below_conduction_edge_in_hse06_ev": 3.13, "notes_on_hse06": ["Here it lies within the valence band."]}, {"from_charge": "0", "to_charge": "+1", "above_valence_edge_in_hse06_ev": 1.26, "below_conduction_edge_in_hse06_ev": 1.51}], "u_by_charge_in_hse06_ev": {"+2": -1.21, "+1": 2.08}, "states_in_hse06": [{"charge": "+3", "unpaired_electrons": 0, "lowest_of_the_charges_tried_at_fermi_levels": "below 1.53 eV", "formation_energy_in_r2scan_ev": -0.04, "correction_included_in_hse06_ev": 1.22, "bonds_of_the_added_Te": "O at 1.90, O at 1.90, O at 1.91, O at 1.92, O at 1.97, O at 1.98 Å", "unpaired_electrons_tried_in_either_method": [0], "starts": {"HSE06": 1, "r²SCAN": 19}, "largest_force_ev_per_angstrom": 0.028, "relaxed_positions_of_atoms_that_moved_over_0.15_angstrom": {"Ga1": [3.66, 10.51, 8.86], "Ga5": [0.66, 10.55, 9.68], "Ga9": [5.98, 5.05, 3.59], "Ga10": [0.34, 5.6, 10.19], "Ga12": [9.02, 6.66, 2.64], "Ga15": [8.38, 9.2, 1.51], "In16": [-0.31, 2.08, 5.03], "In21": [1.71, 0.24, 6.6], "In24": [0.45, 4.53, 2.39], "In29": [8.52, 3.63, 10.1], "O30": [9.93, 9.61, 9.05], "O38": [9.86, 8.3, 3.09], "O40": [9.5, 5.47, 10.15], "O41": [1.22, 4.2, 9.29], "O43": [8.18, 0.29, 7.4], "O44": [0.54, 1.33, 8.05], "O45": [3.07, 1.93, 1.34], "O46": [1.53, 5.81, 1.03], "O54": [9.78, 10.46, 1.7], "O55": [1.82, 1.89, 5.28], "O59": [2.68, 0.73, 9.78], "O65": [0.91, 7.02, 9.11], "O66": [7.37, 8.15, 5.46], "O73": [0.54, 1.02, 11.02], "O74": [8.54, 7.58, 11.66], "O77": [9.86, 10.76, 5.36], "O79": [1.63, 9.6, 8.32], "O80": [11.23, 1.81, 2.67], "O81": [5.26, 0.99, 9.09], "O85": [8.31, 7.41, 8.39], "O86": [9.04, 2.68, 1.55], "O88": [9.24, 1.38, -0.61], "O89": [0.25, 3.26, 0.74], "Zn90": [0.23, 3.33, 7.87], "Zn91": [1.99, 2.62, -0.15], "Zn92": [9.61, 1.14, 8.28], "Zn94": [7.66, 2.32, 2.8], "Zn95": [6.05, 0.64, 10.81], "Zn97": [6.47, 1.18, 7.66], "Zn104": [10.26, 7.88, 8.15], "Te105": [10.33, 1.4, 0.96]}}, {"charge": "+2", "unpaired_electrons": 1, "carriers": "on or beside the defect", "formation_energy_in_r2scan_ev": 1.02, "correction_included_in_hse06_ev": 0.59, "bonds_of_the_added_Te": "O at 1.96, O at 1.97, O at 2.01, O at 2.11, O at 2.11, O at 2.29 Å", "atoms_with_most_spin": [{"atom": "O54", "spin": 0.23, "from_the_added_atom_angstrom": 2.1, "bonds": "Ga at 1.88, Te at 2.11, In at 2.19 Å"}, {"atom": "Te105", "spin": 0.22}, {"atom": "O80", "spin": 0.15, "from_the_added_atom_angstrom": 2.3, "bonds": "In at 2.15, In at 2.18, In at 2.23, Te at 2.29 Å"}, {"atom": "O86", "spin": 0.1, "from_the_added_atom_angstrom": 2.0, "bonds": "Zn at 1.91, Te at 2.01, In at 2.28 Å"}], "other_minima": [{"uncorrected_energy_over_this_in_hse06_ev": 0.14, "unpaired_electrons": 1}], "unpaired_electrons_tried_in_either_method": [1], "starts": {"HSE06": 3, "r²SCAN": 22}, "largest_force_ev_per_angstrom": 0.02, "relaxed_positions_of_atoms_that_moved_over_0.15_angstrom": {"Ga10": [0.36, 5.53, 10.28], "In24": [0.34, 4.29, 2.5], "In29": [8.48, 3.67, 10.09], "O30": [9.83, 9.22, 9.13], "O40": [9.49, 5.49, 10.01], "O46": [1.4, 5.7, 1.17], "O47": [4.14, 7.01, 1.1], "O65": [0.92, 6.97, 9.18], "O80": [11.2, 2.01, 2.86], "O86": [9.07, 2.88, 1.51], "O88": [8.86, 1.38, -0.53], "O89": [0.27, 3.13, 0.65], "Zn92": [9.71, 1.2, 8.3], "Zn104": [10.15, 7.56, 8.14], "Te105": [10.24, 1.37, 0.89]}}, {"charge": "+1", "unpaired_electrons": 0, "carriers": "on or beside the defect", "lowest_of_the_charges_tried_at_fermi_levels": "above 1.53 eV", "formation_energy_in_r2scan_ev": 1.16, "correction_included_in_hse06_ev": 0.18, "bonds_of_the_added_Te": "O at 1.89, O at 1.91, O at 1.94, O at 2.32 Å", "unpaired_electrons_tried_in_either_method": [0, 2], "starts": {"HSE06": 2, "r²SCAN": 23}, "largest_force_ev_per_angstrom": 0.008, "relaxed_positions_of_atoms_that_moved_over_0.15_angstrom": {"Ga3": [8.18, 0.56, 5.11], "Ga5": [0.54, 10.13, 9.68], "Ga7": [7.8, 6.5, 10.02], "Ga10": [0.35, 5.78, 10.17], "Ga12": [8.68, 5.78, 2.37], "Ga15": [8.47, 8.83, 1.64], "In16": [-0.18, 2.05, 5.41], "In20": [1.73, 8.0, 6.93], "In21": [2.02, 0.37, 6.67], "In27": [0.61, 8.79, 2.28], "O30": [9.9, 9.27, 8.87], "O31": [10.24, 5.61, 3.33], "O33": [7.11, 9.8, 10.88], "O36": [9.23, 3.16, 8.24], "O38": [9.78, 8.49, 3.04], "O41": [1.2, 4.36, 9.3], "O43": [8.2, 0.34, 7.71], "O44": [0.47, 1.62, 7.42], "O50": [3.92, 11.05, 7.17], "O54": [9.97, 9.82, 0.87], "O55": [2.18, 1.98, 5.33], "O58": [6.91, 4.83, 10.14], "O62": [3.88, 3.7, 10.62], "O65": [0.96, 7.12, 8.97], "O70": [7.16, 6.14, 3.28], "O73": [0.08, 1.04, 10.09], "O74": [8.35, 7.2, 11.72], "O75": [7.74, 0.73, 3.31], "O76": [-0.31, 7.59, 6.39], "O79": [1.64, 9.72, 8.27], "O80": [11.16, 2.09, 3.11], "O83": [0.31, 4.14, 6.05], "O86": [8.84, 3.99, 1.73], "O88": [8.83, 1.47, 0.03], "O89": [0.18, 3.26, 0.73], "Zn91": [2.07, 3.05, 0.01], "Zn92": [9.79, 1.15, 8.14], "Zn94": [7.71, 2.59, 2.57], "Zn95": [6.56, 0.79, 10.79], "Zn98": [10.33, 8.99, 4.85], "Zn104": [10.1, 7.59, 7.96], "Te105": [10.48, 0.9, 0.74]}}, {"charge": "0", "unpaired_electrons": 1, "carriers": "on or beside the defect", "formation_energy_in_r2scan_ev": 3.12, "bonds_of_the_added_Te": "O at 1.91, O at 1.95, O at 2.30 Å", "atoms_with_most_spin": [{"atom": "Te105", "spin": 0.56}, {"atom": "O73", "spin": 0.14, "from_the_added_atom_angstrom": 2.3, "bonds": "Ga at 1.89, Zn at 2.01, Zn at 2.04, Te at 2.30 Å"}], "other_minima": [{"uncorrected_energy_over_this_in_hse06_ev": 0.08, "unpaired_electrons": 1}, {"uncorrected_energy_over_this_in_hse06_ev": 0.44, "unpaired_electrons": 1, "carriers": "some spread over the cell"}], "unpaired_electrons_tried_in_either_method": [1], "starts": {"HSE06": 3, "r²SCAN": 28}, "largest_force_ev_per_angstrom": 0.029, "relaxed_positions_of_atoms_that_moved_over_0.15_angstrom": {"Ga7": [7.85, 6.53, 9.97], "Ga12": [8.66, 5.7, 2.34], "Ga13": [6.36, 7.74, 3.85], "Ga15": [8.49, 8.76, 1.62], "In27": [0.67, 8.72, 2.27], "O30": [9.91, 9.11, 8.94], "O31": [10.2, 5.6, 3.33], "O33": [7.16, 9.81, 10.84], "O38": [9.82, 8.49, 3.03], "O40": [9.61, 5.7, 9.66], "O46": [1.62, 6.22, 0.93], "O54": [10.02, 9.73, 0.83], "O58": [7.01, 4.87, 10.12], "O70": [7.12, 6.11, 3.19], "O73": [0.07, 1.04, 10.11], "O74": [8.39, 7.14, 11.71], "O79": [1.61, 9.71, 8.34], "O80": [11.15, 2.07, 3.04], "O86": [8.82, 3.91, 1.73], "O88": [8.79, 1.48, -0.31], "O89": [0.21, 3.69, 0.65], "Zn91": [1.63, 2.43, -0.2], "Zn92": [9.77, 1.24, 8.26], "Zn95": [6.56, 0.81, 10.74], "Zn98": [10.3, 8.92, 4.89], "Te105": [10.06, 0.78, 0.98]}}]}